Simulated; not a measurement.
{"formula": "Ta2NiS5", "space_group": "Cmcm", "property": "relaxed structure and ground state", "method": {"name": "AM05", "program": "VASP 6.6.1", "in_general": "The crystal is relaxed with density functional theory in VASP, a plane-wave PAW code, using AM05, a GGA functional, with spin. DFT starts from a learned potential's guess (PET-MAD or PET-OMat) where that lies near the starting structure, and from the starting structure too where the guess goes far. A few collinear magnetic orders are tried wherever a moment survives, and the relaxation keeps the starting symmetry unless such an order lowers it. All this is at 0 K, for perfectly ordered crystals, without zero-point energy, spin–orbit coupling, a Hubbard U or long-range dispersion forces. VASP gives the energies, forces and stresses, and our own optimiser moves the atoms and the cell, with the stress corrected for the finite cutoff."}, "caution": "Some of these results are doubtful; see the notes after them.", "values": {"volume_Å3_per_atom": 32.59, "density_g_per_cm3": 3.7, "band_gap_eV": 0.0, "magnetic_order": "none"}, "structure": {"cell": {"a": 3.362, "b": 20.704, "c": 14.979}, "sites": [["Ni", "4c", 0, 0.2189, 0.25], ["Ta", "8f", 0, 0.2672, 0.6072], ["S", "4c", 0, 0.7895, 0.25], ["S", "8f", 0, 0.1515, 0.1368], ["S", "8f", 0, 0.3105, 0.0502]], "relaxed_in": "AM05", "starting_structure": "a calculated one from the Materials Project", "before_relaxation": {"space_group": "Cmcm", "cell": {"a": 3.43, "b": 12.67, "c": 15.162}, "sites": [["Ni", "4c", 0, 0.1992, 0.25], ["Ta", "8f", 0, 0.2782, 0.609], ["S", "4c", 0, 0.8138, 0.25], ["S", "8f", 0, 0.0904, 0.1361], ["S", "8f", 0, 0.3467, 0.0501]]}}, "notes_on_the_results": {"notes": ["Relaxed Ta₂NiS₅: space group Cmcm, 16 atoms in the primitive cell, 32.59 Å³ per atom, 3.70 g/cm³", "Neighbours: Ni has 4 S (2 at 2.20 and 2 at 2.23 Å) and 4 Ta at 2.74 Å [NiS₄ tetrahedron, angles 98 to 115°]. Ta has 6 S at 2.42 to 2.52 Å and 2 Ni at 2.74 Å [TaS₆ octahedron, angles 85 to 100°]. S1 has 2 Ni at 2.23 Å and 2 Ta at 2.44 Å. S2 has 1 Ni at 2.20 Å and 2 Ta at 2.42 Å. S3 has 3 Ta (2 at 2.48 and 1 at 2.52 Å). The shortest Ni–Ni distance is 3.36 Å and Ta–Ta 3.36 Å.", "The strongest bonds, judged by their lengths, form layers, and the shortest contact between those is S–S at 7.37 Å.", "DFT ends in this structure from a learned potential's guess, which lay near the starting structure.", "Elemental S couldn't be calculated in AM05, so there is no formation energy.", "Magnetism: no moments. No lower state came from starting with parallel or opposed spins.", "Band gap (AM05): none, as the valence and conduction bands overlap, by at least 0.13 eV. The density of states at the Fermi level, averaged over about 0.1 eV, is 0.22 per eV per atom."], "on_the_method": {"caveats": ["Its layers, chains or molecules are all but unbound in this functional, so its volume probably depends on where the relaxation stopped."]}}, "run_times": {"this_calculation": ["VASP, AM05 single point, 5 runs (light settings): from 12 min (16 atoms, 24 k-points, spin-polarised) to 3.7 h (32 atoms, 40 k-points, spin-polarised) on 32 vCPUs, summing to 5.4 h.", "The learned potential PET-OMat, finite-difference Hessian to precondition DFT's relaxation, 4 runs (16 atoms): 8 to 14 s each on 4 vCPUs (AMD EPYC), summing to 42 s.", "VASP, AM05 relaxation, 4 runs (16 atoms): from 93 min (40 k-points, 6 steps) to 3.9 h (54 k-points, 24 steps) on 32 vCPUs, summing to 9.1 h.", "VASP, AM05 single point, with its SCF unconverged, 2 runs (32 atoms, 40 k-points, spin-polarised, light settings): 3.9 h each on 32 vCPUs (Intel Xeon).", "VASP, check of an input that wasn't run, unfinished: 2 s on 32 vCPUs (Intel Xeon).", "VASP, AM05 single point with band energies (16 atoms, 135 k-points, bands at 303 k-points): 34 min on 32 vCPUs (Intel Xeon).", "Together these used 730 vCPU-hours."]}}